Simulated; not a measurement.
{"formula": "Ti2AlN", "space_group": "P6_3/mmc", "property": "dilute substitutional solute", "of": {"solute": "Au"}, "method": {"name": "r²SCAN supercell, relaxed in a fixed cell and corrected for its strain", "program": "dft", "known_error": "In pure non-magnetic metals, plain r²SCAN missed 22 measured heats of solution by 0.13 eV on average and up to 0.5, 32 changes of volume by 0.6 Å³ and up to 3.8, with transition metals' the worst, and 18 bindings with a vacancy by 0.07 eV and up to 0.2, and all three heats at saturation were 0.3 to 0.7 eV too high; no compound was checked."}, "notes": ["One atom of Au took the place of one of Al or Ti or N in a supercell of 96 atoms that repeats every 10.3 Å, and the atoms were relaxed in the fixed cell. Each of three unlike sites was calculated.", "No site between the atoms was calculated. Each relaxation kept its starting symmetry, so a lower form with less would have been missed. Zero-point motion and the entropy of vibrations are left out."], "structure": {"cell": {"a": 2.976, "c": 13.622}, "sites": [["Ti", "4f", "1/3", "2/3", 0.5856], ["Al", "2c", "1/3", "2/3", 0.25], ["N", "2a", 0, 0, 0]], "relaxed_in": "r²SCAN", "starting_structure": "a calculated one from the Materials Project"}, "values": {"replaces": "Al", "heat_of_solution_from_its_element_eV": -0.59, "chemical_potential_of_the_replaced_atom_for_that_heat_from_its_element_eV": -0.78, "heat_of_solution_at_saturation_eV": 0.11, "change_of_volume_Å3_per_solute_atom": 1.8}, "ground_state": {"method": "r²SCAN", "program": "dft", "energy_above_hull_meV_per_atom": 0, "magnetic_order": "none"}, "notes_on_the_results": {"notes": ["Its heat of solution on Al is −0.59 eV, counted from fcc Au (space group Fm-3m), so dissolving it gives off heat. That is for the growth of the host that favours the solute most, with a chemical potential, counted from the element at 0 K, of −0.78 eV for Al, in equilibrium with solid Ti₂N from the Materials Project. It would be 1.94 eV on Ti and 5.50 eV on N, in the growth that favours each. So those differences aren't site preferences. In a growth in which the host is poorest in Al, the Au prefers the site of Al to that of Ti by 3.02 eV. In a growth in which the host is poorest in Ti, the Au prefers the site of Al to that of Ti by 2.05 eV. In a growth in which the host is poorest in N, the Au prefers the site of Al to that of Ti by 2.96 eV. At saturation the heat on Al is 0.11 eV, with chemical potentials, counted from the elements at 0 K, of −0.49 eV for Au and −0.57 eV for Al, in equilibrium with solid AlTi₄N₃ from the Materials Project, solid TiAuAl from the Materials Project and solid Ti₃AuN from Alexandria. That heat depends on how stable solid Ti₃AuN really is, for which only a predicted structure was used. The higher that is, the less dissolves.", "Relaxing moves the nearest atoms: 6 Ti by 0.03 Å outwards on average; 6 Al by 0.03 Å inwards on average. By the cell's stress and the host's bulk modulus, each atom of Au would swell the crystal by 1.8 Å³, or 14% of a mean atom's volume. No moment was put on the solute."]}, "run_times": {"this_property": ["Choice of a supercell: 2 s on 16 vCPUs (Intel Xeon).", "r²SCAN single point, 3 runs (8 atoms, 2,160 k-points): 15 to 16 s each on 4 vCPUs, summing to 46 s.", "r²SCAN single point, 6 runs (96 atoms): from 58 s (18 k-points, spin-polarised) to 4.0 min (180 k-points) on 16 vCPUs (AMD EPYC), summing to 12 min.", "r²SCAN relaxation in a fixed cell, 6 runs (96 atoms, 18 k-points): from 31 s to 1.9 min (both of those: 4 steps) on 16 vCPUs (AMD EPYC), summing to 7.4 min.", "Together these used 5.3 vCPU-hours.", "Its runs, timed or not, include those on the perfect crystal, but not any shared ones behind its elements' energies and its competing phases."]}}